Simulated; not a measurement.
{"formula": "SrCo2Al5", "space_group": "Immm", "property": "orbital make-up of the electronic states", "method": {"name": "r²SCAN, with Löwdin's projections of the states", "program": "our DFT code", "known_error": "In our tests on 61 crystals, our DFT code and VASP agreed within 0.05 eV on a centre and 1 point on a share nine times in ten, but another choice of orbitals often changes a share by 10 to 60% of itself, and typically moves a centre by 0.1 eV, or by 0.3 for an early metal's d and 0.7 for a metal's p."}, "notes": ["Our DFT code projects the states on free atoms' orbitals, made orthogonal by Löwdin's method, and our own script averages over energy, so counts and shares are approximate.", "A shell's centre is the mean energy of the middle 80% of its filled states, over all its element's atoms, and its marks are the means around their 10% and 90% points. Its count includes its share of the bonds, so a formally empty shell has one too.", "Energies are from the Fermi level, and states are counted down to −12 eV, or −17 for Al 3p. A shell may have gaps between its marks, so its centre is a mean and needn't be a level. Weight in a distant band can pull a mark far out, and the centre too.", "Densities of states are of both spins, and are converged to about 5%, except beside narrow peaks and in dips. Those at the Fermi level are averaged over about 0.1 eV, so beside a steep edge they take in its tail.", "The rest of the states lies in shells that aren't named, such as most elements' outer s, or in no orbital, as between the atoms. Most metals' empty p shells aren't projected on, so their neighbours' counts and shares take in part of that weight.", "The empty d shell of Sr is projected on for the shares, and not for the counts.", "The d shell of Sr is wide enough to take in part of the neighbours' states, so its weight at the Fermi level can be too high.", "The remaining notes are on the crystal's structure and ground state.", "r²SCAN puts the magnetic metals Cr, Fe and Co too low in energy beside many of their compounds, so one that has been made can seem unstable, most of all where that element is among its competing phases."], "caution": "The crystal's structure or ground state is in some doubt; see the notes after the results.", "structure": {"cell": {"a": 4.004, "b": 7.041, "c": 9.925}, "sites": [["Sr", "2a", 0, 0, 0], ["Co", "4j", 0.5, 0, 0.2729], ["Al", "2d", 0.5, 0, 0.5], ["Al", "8l", 0, 0.188, 0.3306]], "relaxed_in": "r²SCAN", "starting_structure": "a calculated one from the Alexandria database"}, "values": {"filled_shells": {"Co 3d": {"electrons_per_atom": 8.1, "centre_eV": -1.6, "lower_mark_eV": -3.0, "upper_mark_eV": -0.5}, "Al 3p": {"electrons_per_atom": 2.3, "centre_eV": -3.08, "lower_mark_eV": -7.0, "upper_mark_eV": -0.5}}, "states_at_the_fermi_level_per_eV_per_atom": 0.58, "mean_states_per_eV_per_atom_in_ranges_from_the_fermi_level": {"−1.5 to 0 eV": 0.98, "−0.3 to 0 eV": 0.63, "0 to 0.3 eV": 0.51, "0 to 1.5 eV": 0.35}, "shares_at_the_fermi_level_percent": {"Co 3d": 47, "Al 3p": 35, "Sr 4d": 8, "the rest": 9}, "states_at_the_fermi_level_per_eV_per_atom_of_its_element": {"Sr 4d": 0.38, "Co 3d": 1.11, "Al 3p": 0.33}}, "ground_state": {"method": "r²SCAN", "program": "our DFT code", "energy_above_hull_meV_per_atom": 99, "magnetic_order": "antiferromagnetic", "kind_of_order_is_decided_in_this_method": false}, "notes_on_the_results": {"notes": ["Within 1.5 eV of the Fermi level the density of states, per eV and atom and averaged over about 0.1 eV, is highest (1.67) at −1.30 eV. It stays above half of that from −2.48 to −0.93 eV, which reaches beyond those 1.5 eV. Within 1.5 eV of the Fermi level it is lowest (0.23) at the upper end of that range.", "The remaining notes are on the crystal's structure and ground state.", "The magnetic order is undecided, since the lowest states are too close to rank with confidence. Only some starts reach its moments, and DFT often gives such a metal moments that the real one lacks, so this one's may not be real."]}, "run_times": {"this_property": ["Our DFT code, r²SCAN single point with density of states, 6 runs (16 atoms, 1,120-point k-mesh for the density of states, spin-polarised): from 78 s (180 k-points) to 2.9 min (624 k-points) on 16 vCPUs (AMD EPYC), summing to 11 min.", "Of these, the runs added for the analysis of the shells (methods run: r²SCAN) used 91 vCPU-minutes.", "Of these, the runs added for the analysis of the Fermi level (methods run: r²SCAN) used 89 vCPU-minutes.", "A calculation may also rest on runs that weren't added for it."]}}